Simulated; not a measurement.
{"material": "amorphous Ti₅₆Al₃₀Ge₁₄ oxide", "family": "optical oxide films and glasses", "design": {"base": "Ti", "second": "Ge", "second_percent": 14, "third": "Al", "third_percent": 30, "fourth": null, "fourth_percent": 0}, "nominal_atomic_percent": {"Al": 10.53, "Ge": 4.91, "O": 64.91, "Ti": 19.65}, "method": "The learned potential PET-MAD-S 1.6 cooled 6 melts of about 98 atoms (starting temperature 3100 to 3400 K) at 68 to 76 K/ps, with its pressure corrected to DFT's, to 45% of their starting temperature, and then to 300 K in a few ps. r²SCAN+rVV10 then relaxed each glass's atoms and volume at 0 K. Springs kept the hot anions from pairing. So fast a quench leaves more disorder than a real glass has, and the composition may really crystallise or unmix. VASP then calculated the cells in r²SCAN+rVV10 at one k-point, without spin. A cell counts as relaxed if no force is over 0.15 eV/Å. A learned potential proposes how the ions follow a strain or a field, and directions in which it slides are pinned. That can leave one cell's modulus a fifth too high. The moduli are Voigt's averages, an upper bound. Neighbours are counted within 1.32 times the cation's usual distance to its three nearest anions, and their means are over the cations. The mean bond length averages each kind of bond's median. The formation energy is from the elements' crystals and molecules, whose runs had their own cutoff and k-meshes, with no correction. The electrons' responses are plain r²SCAN's. The spectrum is of independent electrons on a finer mesh, with the empty bands raised by HSE06's shift. Tauc's line is fitted where α is 30,000 to 200,000 per cm, and no gap is given where it ends well below the cells' lowest transitions. The index is at 633 nm, from ε∞ in a finite field, with that spectrum's dispersion.", "check_against_measurements": {"summary": "Against measurements on dense films and bulk glasses of oxides and oxynitrides, this method's mean error, and its root-mean-square error in a change, were: density 1% low and 5% (45 cases); Young's modulus 18% low and 21% (29 cases); index 1% high and 3% (34 cases); dielectric constant κ 3% low and 37% (76 cases); Tauc gap 13% low and 23% (31 cases, and 1 with no value). Over amorphous materials of all sorts, they were 1% high and 2% for 50 bond lengths, and 1% high and 13% for 53 coordination numbers. No formation energy or thermal conductivity was compared.", "properties": {"density": {"bar": "met", "least_change_taken_as_resolved": "12%"}, "Young's modulus": {"bar": "missed, with an error in a change of 21% (23% among films), against a bar of 11% and 64% for predicting no change", "least_change_taken_as_resolved": "26%"}, "refractive index": {"bar": "missed, with an error in a change of 4.1% among films, against a bar of 3.5% and 19% for predicting no change", "least_change_taken_as_resolved": "7%"}, "dielectric constant κ": {"bar": "missed, with an error in a change of 37% (45% among films), against a bar of 15% and 90% for predicting no change", "least_change_taken_as_resolved": "57%"}, "Tauc gap": {"bar": "missed, with an error in a change of 23%, against a bar of 9% and 39% for predicting no change", "least_change_taken_as_resolved": "26%"}, "mean bond length": {"bar": "missed, with an error in a change of 2.7% among films, against a bar of 2% and 22% for predicting no change", "least_change_taken_as_resolved": "4%"}, "mean coordination number": {"bar": "missed, with an error in a change of 13% (15% among films), against a bar of 10% and 69% for predicting no change", "least_change_taken_as_resolved": "17%"}}}, "density_g_per_cm3": {"mean": 3.851, "standard_error": 0.045, "cells": 6}, "youngs_modulus_gpa": {"mean": 118.042, "standard_error": 4.487, "cells": 5}, "refractive_index": {"mean": 2.117, "standard_error": 0.007, "cells": 4}, "static_dielectric_constant": {"mean": 20.015, "standard_error": 1.277, "cells": 4}, "tauc_gap_ev": {"mean": 4.155, "standard_error": 0.058, "cells": 4}, "mean_coordination": {"mean": 5.14, "standard_error": 0.037, "cells": 6}, "mean_bond_length_angstrom": {"mean": 1.895, "standard_error": 0.002, "cells": 6}, "formation_energy_ev_per_atom": {"mean": -3.032, "standard_error": 0.009, "cells": 6}, "reuss_lower_bound_on_youngs_modulus_gpa": 103.834, "neighbours": {"Al": {"O": {"number": 4.758, "median_distance_angstrom": 1.818}}, "Ge": {"O": {"number": 4.241, "median_distance_angstrom": 1.773}}, "O": {"Al": {"number": 0.77, "median_distance_angstrom": 1.818}, "Ge": {"number": 0.321, "median_distance_angstrom": 1.773}, "Ti": {"number": 1.687, "median_distance_angstrom": 1.954}}, "Ti": {"O": {"number": 5.569, "median_distance_angstrom": 1.954}}}, "spectrum": {"note": "Near and below the gap it includes the defect states that so fast a quench leaves.", "photon_energy_ev": [3.2, 3.7, 4.2, 4.7, 5.2, 5.7, 6.2, 6.7, 7.2], "epsilon_2": [0.0, 0.0, 0.058, 0.821, 2.638, 4.171, 4.679, 4.645, 4.34]}, "notes_on_the_results": {"remarks": ["Cell 6 gave no elastic constants. They came out unstable, which this method's noise can cause.", "HSE06's highest filled and lowest empty levels at Γ, which may be a defect's, lie 4.20, 4.26, 4.23, 3.95 eV apart in the cells. It puts the six levels on each side of the gap 1.24 eV further apart, on average, than r²SCAN does.", "Tauc's line is fitted to the cells' mean r²SCAN spectrum of independent electrons, raised by that much, where α is 30,000 to 200,000 cm⁻¹. α first reaches 10,000 cm⁻¹ at 4.30 eV and 100,000 cm⁻¹ at 4.80 eV.", "The cells' own indices are 2.134, 2.104, 2.122, 2.109, and those cells' mean density is 3.837 g/cm³."]}, "run_times": ["melt and quench on the learned potential PET-MAD-S 1.6 (with VASP's single points, to correct its pressure), 6 runs (97 to 102 atoms): 7,670 to 9,325 s each on 4 vCPUs (AMD EPYC).", "r²SCAN+rVV10 relaxation in VASP, 6 runs (97 to 102 atoms): 882 to 4,997 s each on 16 vCPUs (AMD EPYC, Intel Xeon).", "r²SCAN response to a field in VASP, 4 runs (97 to 102 atoms): 1,135 to 1,850 s each on 16 vCPUs (AMD EPYC).", "r²SCAN+rVV10 force constants in VASP, 4 runs (97 to 102 atoms): 795 to 1,663 s each on 16 vCPUs (AMD EPYC, Intel Xeon).", "r²SCAN+rVV10 elastic constants in VASP, 5 runs (97 to 102 atoms): 1,374 to 4,908 s each on 16 vCPUs (AMD EPYC, Intel Xeon).", "HSE06 levels in VASP, 4 runs (97 to 102 atoms): 224 to 313 s each on 16 vCPUs (AMD EPYC).", "r²SCAN optical spectrum in VASP, 4 runs (97 to 102 atoms): 551 to 795 s each on 16 vCPUs (AMD EPYC, Intel Xeon).", "r²SCAN+rVV10 elastic constants in VASP, with no result: 8,030 s on 16 vCPUs (AMD EPYC)."]}